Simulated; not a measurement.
{"series": "Core levels after a step on bare TiN(100): AlL₃ dissociates at its bond to L", "what_changes": "the ligand L", "about": "These values are gathered from the members' own records, and the series may have further members that aren't given here. A pair of members is compared in the methods that have both. The methods disagree on it if two put it in opposite orders, each by more than any stated margin, and it's otherwise too close to tell if one is within that margin. Signs are counted likewise. A percentage is null where the mean size is within the margin. Agreement between methods doesn't show that they're right.", "quantities": [{"quantity": "Al 2p3/2 binding energy from the Fermi level, in eV", "methods_and_checks": ["Plane-wave PAW DFT in VASP 6.6.1, as the difference of total energies with and without a core hole, corrected on a surface for the hole's periodic images. Each functional takes the same structure, which r²SCAN+rVV10 in our DFT code relaxed, mostly from a learned potential's proposal. Each element's binding energies are tied to one measured line, so the functionals' agreement on their size shows little, and it's their changes between members that test them. The runs have a frozen core, and on our test molecules r²SCAN's 2p shifts of Al, Si, P and S were on average 6 to 7% larger than all-electron PySCF's, by up to 0.6 eV, and some metals' were off by as large a share or more. A small shift whose initial- and final-state parts nearly cancel can be off by a larger one. A member with unlike atoms of an element gives the sort that its note names. Unless the quantity names an element, that atom can be of another element from one member to the next, as the one that binds comes first. Outside metals each face has its own zero, its vacuum level, so a change of binding energy between faces includes that of their potentials, and spectra wouldn't show it as it stands. Members can differ in their site and coverage, and their own records have the known errors."], "members": [{"member": "Cl (monomer)", "note": "2p3/2 of Al in AlCl2, bonded to 2 Cl, and to N and Ti of the surface; its sort is unchecked against measurements", "r²SCAN": 73.55, "RPBE": 73.46, "PBEsol": 73.44}, {"member": "Et (monomer)", "note": "2p3/2 of Al in C4H10Al, bonded to 2 C, and to N and Ti of the surface; its sort is unchecked against measurements", "r²SCAN": 72.46, "RPBE": 72.49, "PBEsol": 72.48}, {"member": "Me (monomer)", "note": "2p3/2 of Al in C2H6Al, bonded to 2 C, and to N and Ti of the surface; its own record has a doubt; its sort is unchecked against measurements", "r²SCAN": 72.56, "RPBE": 72.58, "PBEsol": 72.58}], "agreement": {"margin": 0.1, "all methods": {"on_each_member's_sign": {"agree": 3, "disagree": 0}, "on_each_pair's_order": {"agree": 2, "disagree": 0, "too_close_to_tell": 1}}, "RPBE against r²SCAN": {"on_each_member's_sign": {"agree": 3, "disagree": 0}, "on_each_pair's_order": {"agree": 2, "disagree": 0, "too_close_to_tell": 1}, "mean_difference": -0.0133, "mean_absolute_difference_as_percent_of_the_mean_size": 0.1, "mean_absolute_difference_in_changes_between_members_as_percent_of_their_mean_size": 11.0}, "PBEsol against r²SCAN": {"on_each_member's_sign": {"agree": 3, "disagree": 0}, "on_each_pair's_order": {"agree": 2, "disagree": 0, "too_close_to_tell": 1}, "mean_difference": -0.0233, "mean_absolute_difference_as_percent_of_the_mean_size": 0.1, "mean_absolute_difference_in_changes_between_members_as_percent_of_their_mean_size": 11.9}}}, {"quantity": "shift from the substrate's own line, of a surface atom that the species has changed, in eV", "methods_and_checks": ["Plane-wave PAW DFT in VASP 6.6.1, as the difference of total energies with and without a core hole, corrected on a surface for the hole's periodic images. Each functional takes the same structure, which r²SCAN+rVV10 in our DFT code relaxed, mostly from a learned potential's proposal. Each element's binding energies are tied to one measured line, so the functionals' agreement on their size shows little, and it's their changes between members that test them. The runs have a frozen core, and on our test molecules r²SCAN's 2p shifts of Al, Si, P and S were on average 6 to 7% larger than all-electron PySCF's, by up to 0.6 eV, and some metals' were off by as large a share or more. A small shift whose initial- and final-state parts nearly cancel can be off by a larger one. A member with unlike atoms of an element gives the sort that its note names. Unless the quantity names an element, that atom can be of another element from one member to the next, as the one that binds comes first. Outside metals each face has its own zero, its vacuum level, so a change of binding energy between faces includes that of their potentials, and spectra wouldn't show it as it stands. Members can differ in their site and coverage, and their own records have the known errors."], "members": [{"member": "Cl (monomer)", "note": "2p3/2 of surface Ti bonded to 5 N, and to Cl of the species; its sort is unchecked against measurements", "r²SCAN": 0.17, "RPBE": 0.14, "PBEsol": 0.13}, {"member": "Et (monomer)", "note": "2p3/2 of surface Ti bonded to 5 N, and to C of the species; its sort is unchecked against measurements", "r²SCAN": 0.35, "RPBE": 0.24, "PBEsol": 0.21}, {"member": "Me (monomer)", "note": "2p3/2 of surface Ti bonded to 5 N, and to C of the species; its own record has a doubt; its sort is unchecked against measurements", "r²SCAN": 0.39, "RPBE": 0.28, "PBEsol": 0.24}], "agreement": {"margin": 0.1, "all methods": {"on_each_member's_sign": {"agree": 3, "disagree": 0}, "on_each_pair's_order": {"agree": 1, "disagree": 0, "too_close_to_tell": 2}}, "RPBE against r²SCAN": {"on_each_member's_sign": {"agree": 3, "disagree": 0}, "on_each_pair's_order": {"agree": 1, "disagree": 0, "too_close_to_tell": 2}, "mean_difference": -0.0833, "mean_absolute_difference_as_percent_of_the_mean_size": 27.5, "mean_absolute_difference_in_changes_between_members_as_percent_of_their_mean_size": 36.4}, "PBEsol against r²SCAN": {"on_each_member's_sign": {"agree": 3, "disagree": 0}, "on_each_pair's_order": {"agree": 1, "disagree": 0, "too_close_to_tell": 2}, "mean_difference": -0.11, "mean_absolute_difference_as_percent_of_the_mean_size": 36.3, "mean_absolute_difference_in_changes_between_members_as_percent_of_their_mean_size": 50.0}}}, {"quantity": "C 1s binding energy from the Fermi level, in eV", "methods_and_checks": ["Plane-wave PAW DFT in VASP 6.6.1, as the difference of total energies with and without a core hole, corrected on a surface for the hole's periodic images. Each functional takes the same structure, which r²SCAN+rVV10 in our DFT code relaxed, mostly from a learned potential's proposal. Each element's binding energies are tied to one measured line, so the functionals' agreement on their size shows little, and it's their changes between members that test them. The runs have a frozen core, and on our test molecules r²SCAN's 2p shifts of Al, Si, P and S were on average 6 to 7% larger than all-electron PySCF's, by up to 0.6 eV, and some metals' were off by as large a share or more. A small shift whose initial- and final-state parts nearly cancel can be off by a larger one. A member with unlike atoms of an element gives the sort that its note names. Unless the quantity names an element, that atom can be of another element from one member to the next, as the one that binds comes first. Outside metals each face has its own zero, its vacuum level, so a change of binding energy between faces includes that of their potentials, and spectra wouldn't show it as it stands. Members can differ in their site and coverage, and their own records have the known errors."], "members": [{"member": "Et (monomer)", "note": "1s of C in C2H5, bonded to 2 H and C, and to Ti of the surface; its sort is unchecked against measurements", "r²SCAN": 283.32, "RPBE": 283.31, "PBEsol": 283.33}, {"member": "Me (monomer)", "note": "1s of C in CH3, bonded to 3 H, and to Ti of the surface; its own record has a doubt; its sort is unchecked against measurements", "r²SCAN": 283.07, "RPBE": 283.06, "PBEsol": 283.06}], "agreement": {"margin": 0.1, "all methods": {"on_each_member's_sign": {"agree": 2, "disagree": 0}, "on_each_pair's_order": {"agree": 1, "disagree": 0}}, "RPBE against r²SCAN": {"on_each_member's_sign": {"agree": 2, "disagree": 0}, "on_each_pair's_order": {"agree": 1, "disagree": 0}, "mean_difference": -0.01, "mean_absolute_difference_as_percent_of_the_mean_size": 0.0, "mean_absolute_difference_in_changes_between_members_as_percent_of_their_mean_size": 0.0}, "PBEsol against r²SCAN": {"on_each_member's_sign": {"agree": 2, "disagree": 0}, "on_each_pair's_order": {"agree": 1, "disagree": 0}, "mean_difference": 0.0, "mean_absolute_difference_as_percent_of_the_mean_size": 0.0, "mean_absolute_difference_in_changes_between_members_as_percent_of_their_mean_size": 8.0}}}]}